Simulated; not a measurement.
{"formula": "Mg3Pd4Au", "space_group": "Pmmm", "property": "electric field gradients and quadrupole couplings", "method": {"name": "r²SCAN", "program": "our DFT code", "known_error": "These runs use's own PAW data, which differ from the ground state's."}, "notes": ["The gradients are for atoms at rest. Vzz is the tensor's principal value of largest size. A coupling is the size of eQVzz/h, for the isotope's tabulated quadrupole moment Q (Stone, IAEA, INDC(NDS)-0833, 2021). A site's number counts its element's sites in the structure's order.", "Spin–orbit coupling is left out, which can move the gradients at and beside Au. In our tests it moved some heavy elements' by next to nothing, and Bi's in Bi₂Se₃ by over half."], "caution": "Some of these results are doubtful; see the notes after them.", "values": {"sites": {"Mg1": {"Vzz_1e21_V_per_m2": 0.9, "asymmetry": 0.9, "isotope": "25Mg", "quadrupole_coupling_size_MHz": 4.35, "highest_NQR_line_MHz": 1.17}, "Mg2": {"Vzz_1e21_V_per_m2": -0.45, "asymmetry": 0.02, "isotope": "25Mg", "quadrupole_coupling_size_MHz": 2.17, "highest_NQR_line_MHz": 0.651}, "Pd1": {"Vzz_1e21_V_per_m2": 9.14, "asymmetry": 0.06, "isotope": "105Pd", "quadrupole_coupling_size_MHz": 146, "highest_NQR_line_MHz": 43.7}, "Pd2": {"Vzz_1e21_V_per_m2": -6.75, "asymmetry": 0.61, "isotope": "105Pd", "quadrupole_coupling_size_MHz": 108, "highest_NQR_line_MHz": 30.4}, "Pd3": {"Vzz_1e21_V_per_m2": -4.98, "asymmetry": 0.92, "isotope": "105Pd", "quadrupole_coupling_size_MHz": 79.4, "highest_NQR_line_MHz": 21.3}, "Au": {"Vzz_1e21_V_per_m2": 8.23, "asymmetry": 0.48, "Vzz_axis": "along c", "isotope": "197Au", "quadrupole_coupling_size_MHz": 109, "highest_NQR_line_MHz": 56.5}}}, "structure": {"cell": {"a": 3.601, "b": 4.181, "c": 8.385}, "sites": [["Mg", "1a", 0, 0, 0], ["Mg", "2r", 0, 0.5, 0.2615], ["Pd", "1f", 0.5, 0.5, 0], ["Pd", "1h", 0.5, 0.5, 0.5], ["Pd", "2s", 0.5, 0, 0.2434], ["Au", "1c", 0, 0, 0.5]], "relaxed_in": "r²SCAN", "starting_structure": "a calculated one from the Alexandria database"}, "ground_state": {"method": "r²SCAN", "program": "our DFT code", "energy_above_hull_meV_per_atom": 2, "magnetic_order": "none"}, "notes_on_the_results": {"notes": ["By Löwdin's projections in our DFT code, Au's d orbitals hold 9.77 electrons, and dxy + dx²−y² − (dxz + dyz)/2 − dz² is −0.01, with z along the axis of Vzz. These counts move charge from anions to cations, so they compare only between sites with like neighbours, and to about 0.03 electron. A positive imbalance makes Vzz more positive, but uneven p orbitals, which aren't counted, often outweigh it.", "The gradient at Pd1, Pd2 and Pd3 is what is left of large parts that cancel. In our repeats of gradients over 0.3 × 10²¹ V/m² that passed our other checks, our DFT code's and VASP's sizes differed by over a quarter at 3 of 36 sites of Pd.", "The gradient at Au is less sure than the known error says. Those of linear gold(I) were 11 to 38% too small, and those of square-planar gold(III) up to 1.9 mm/s off, most of all where the measured one is near zero.", "At Mg1, Mg2, Pd1, Pd2 and Pd3, a coarser mesh of k-points may change the gradient by up to a quarter, or by 0.04 × 10²¹ V/m² where it is small.", "Where the asymmetry is near 1, Vzz's sign and axis say little."]}, "run_times": {"this_property": ["Our DFT code, r²SCAN single point with electric field gradients (8 atoms, 3,136 k-points): 2.4 min on 4 vCPUs (Intel Xeon).", "Our DFT code, r²SCAN single point with electric field gradients on a coarser k-mesh as a check (8 atoms, 1,430 k-points): 97 s on 4 vCPUs (Intel Xeon).", "Our DFT code, r²SCAN single point (8 atoms, 700 k-points): 32 s on 4 vCPUs (AMD EPYC).", "Together these used 18 vCPU-minutes."]}}